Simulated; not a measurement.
{"material": "amorphous BaO on GaN", "family": "amorphous insulators on GaN and silicon carbide", "design": {"channel": "GaN", "host": "Ba", "guest": null, "share": 0.5, "nitrogen": 0}, "what": "one cell of amorphous BaO", "formula": "Ba44O44", "method": "Quenched from the melt with the learned potential PET-MAD, which also gave the vibrations, and relaxed with its cell in r²SCAN (our DFT code). The gap with vibrations is from one snapshot, so its difference from the gap at rest is noisy. A gap is at Γ. It passes over one filled level for every 20 anions, and up to as many empty ones that are spread over fewer than ten atoms. Our DFT code is version 0.2.0, and VASP is version 6.6.1, in our patched build r10. PET-MAD gives forces in two ways, as the gradient of its energy and by a quicker direct prediction, which needn't agree with it. This cell was quenched with the gradient, and the glasses in the method's own check against measurements with the direct forces. The optical permittivity is from r²SCAN in VASP.", "check_against_measurements": {"summary": "Barriers for holes were compared with 18 photoemission values from three groups, mostly of simple oxides on GaN. A change of insulator within one group's values was 0.63 eV off, against 1.03 eV for predicting no change, but among the metal oxides alone it was hardly better than predicting no change. Barriers for electrons failed the same check (1.6 eV off, no better than no change), and oxynitrides, the interface's own dipole and the other properties are unchecked.", "properties": {"barrier for holes": {"bar": "missed, with an error in a change of 0.63 eV, where 0.5 was allowed and predicting no change gives 1.03", "least_change_taken_as_resolved": "0.65 eV"}}, "failed": {"barrier for electrons": "an error in a change of 1.63 eV, against a bar of 0.50 and 1.60 for predicting no change"}}, "known_limit": "Against 12 measured cases on GaN and SiC, ten of this method's conduction edges were within about 0.8 eV, as often high as low. MgO's was about 3 eV too low, and that of an oxide of Al and Ti 1.5 eV too high. So a change in the barrier for electrons between insulators was no better than predicting none.", "caveats": ["By our own rule, a cell is partly crystallised if its cations' strongest Bragg peak is over half a perfect crystal's. Glassy ones have 0.15 to 0.4 of it, and some lie between.", "The hybrid's gaps of these glasses can miss those of real films by about 2 eV either way. Silica's is 9.9 eV against a measured 8.9 (Afanas'ev and Stesmans, 2000), and MgO's barriers on GaN are 2.3 eV for holes and 0.1 for electrons, against a measured 1.2 and 2.8 (Supardan and colleagues, 2019)."], "quench_ps": 13.8, "partly_crystallised": false, "density_g_cm3": 5.261, "optical_permittivity_zz": 3.722, "gap_ev": {"r2scan": 2.398, "hse06": 3.263, "dielectric_dependent_pbe0": 4.134, "dielectric_dependent_pbe0_with_vibrations": 3.914}, "cations": {"Ba": {"anions_around": 4.636, "median_bond_angstrom": 2.641}}, "largest_force_left_ev_angstrom": 0.039, "structure_from_learned_potential": {"lattice_angstrom": [[12.957, 0.0, 0.0], [0.0, 12.957, 0.0], [0.0, 0.0, 12.957]], "sites_fractional": [["O", 0.2547, 0.5304, 0.7909], ["O", 0.3579, 0.7977, 0.952], ["Ba", 0.6793, 0.7482, 0.3163], ["O", 0.2936, 0.0548, 0.9538], ["O", 0.4778, 0.0596, 0.1922], ["Ba", 0.8285, 0.4401, 0.1425], ["Ba", 0.1299, 0.1135, 0.8165], ["Ba", 0.6919, 0.9683, 0.1685], ["O", 0.3781, 0.1805, 0.4395], ["O", 0.2548, 0.2596, 0.7942], ["Ba", 0.967, 0.1524, 0.2341], ["O", 0.8367, 0.6153, 0.3751], ["Ba", 0.4168, 0.4834, 0.6849], ["Ba", 0.8991, 0.7094, 0.5513], ["Ba", 0.9664, 0.471, 0.4205], ["Ba", 0.6113, 0.2106, 0.1096], ["O", 0.6731, 0.8586, 0.8577], ["O", 0.5861, 0.1072, 0.9501], ["O", 0.6074, 0.3525, 0.4163], ["Ba", 0.17, 0.3954, 0.9234], ["O", 0.3075, 0.7014, 0.5802], ["O", 0.6426, 0.4836, 0.6663], ["O", 0.0384, 0.5534, 0.6009], ["O", 0.1454, 0.0743, 0.2595], ["Ba", 0.1598, 0.8914, 0.3388], ["O", 0.1166, 0.5724, 0.3043], ["Ba", 0.6429, 0.6735, 0.7322], ["Ba", 0.2906, 0.1273, 0.1382], ["Ba", 0.877, 0.8514, 0.812], ["Ba", 0.3978, 0.2213, 0.9145], ["O", 0.1776, 0.9233, 0.742], ["O", 0.6172, 0.7128, 0.5244], ["O", 0.9206, 0.0725, 0.8047], ["Ba", 0.6799, 0.7034, 0.9976], ["O", 0.8277, 0.8565, 0.2469], ["Ba", 0.7083, 0.0757, 0.8092], ["O", 0.8301, 0.6552, 0.7625], ["Ba", 0.8879, 0.2561, 0.9241], ["O", 0.0092, 0.834, 0.4544], ["Ba", 0.3257, 0.8938, 0.6319], ["Ba", 0.4526, 0.02, 0.3742], ["O", 0.4879, 0.3063, 0.7459], ["O", 0.0019, 0.3427, 0.7921], ["Ba", 0.1484, 0.6752, 0.7192], ["Ba", 0.6354, 0.2958, 0.6158], ["O", 0.7252, 0.3427, 0.0188], ["O", 0.0462, 0.7576, 0.871], ["O", 0.3322, 0.8115, 0.2848], ["O", 0.8536, 0.6281, 0.0831], ["O", 0.2305, 0.9796, 0.4895], ["O", 0.11, 0.1681, 0.6236], ["O", 0.552, 0.5855, 0.8903], ["Ba", 0.273, 0.6318, 0.209], ["Ba", 0.6266, 0.4022, 0.8634], ["O", 0.2796, 0.307, 0.0709], ["Ba", 0.2182, 0.5586, 0.4794], ["Ba", 0.3609, 0.6103, 0.94], ["Ba", 0.8684, 0.4673, 0.7079], ["Ba", 0.1819, 0.161, 0.4382], ["O", 0.9247, 0.1274, 0.436], ["Ba", 0.1202, 0.41, 0.1737], ["Ba", 0.8491, 0.954, 0.4159], ["O", 0.8313, 0.3771, 0.5327], ["Ba", 0.4242, 0.8733, 0.1291], ["O", 0.6362, 0.9318, 0.3901], ["Ba", 0.6808, 0.5213, 0.4763], ["Ba", 0.7764, 0.2533, 0.3755], ["O", 0.5899, 0.7866, 0.1456], ["Ba", 0.4338, 0.7215, 0.4347], ["O", 0.4921, 0.0067, 0.6844], ["Ba", 0.9481, 0.7054, 0.2376], ["O", 0.7664, 0.1432, 0.206], ["O", 0.7594, 0.2679, 0.7639], ["O", 0.833, 0.8901, 0.6165], ["O", 0.1779, 0.5624, 0.0479], ["Ba", 0.0471, 0.9668, 0.6017], ["Ba", 0.6393, 0.8998, 0.5836], ["Ba", 0.9149, 0.2016, 0.6374], ["Ba", 0.1847, 0.8779, 0.9341], ["O", 0.3174, 0.3909, 0.5488], ["Ba", 0.423, 0.3602, 0.3774], ["Ba", 0.4852, 0.9452, 0.874], ["O", 0.9452, 0.3394, 0.278], ["O", 0.3786, 0.5597, 0.3569], ["Ba", 0.9895, 0.5954, 0.952], ["Ba", 0.1488, 0.3654, 0.6643], ["O", 0.9877, 0.3921, 0.0377], ["Ba", 0.371, 0.1858, 0.6388]]}, "structure_after_r2scan": {"lattice_angstrom": [[11.146, 0.442, 0.212], [0.442, 14.08, 0.094], [0.212, 0.094, 13.59]], "sites_fractional": [["O", 0.2015, 0.5442, 0.8118], ["O", 0.3447, 0.8325, 0.9618], ["Ba", 0.6648, 0.7393, 0.3015], ["O", 0.2932, 0.0644, 0.9211], ["O", 0.455, 0.9964, 0.1742], ["Ba", 0.8421, 0.4415, 0.1468], ["Ba", 0.1335, 0.1254, 0.806], ["Ba", 0.6767, 0.9662, 0.1075], ["O", 0.332, 0.1929, 0.4326], ["O", 0.3197, 0.2227, 0.7253], ["Ba", 0.9559, 0.159, 0.1429], ["O", 0.8418, 0.6079, 0.3567], ["Ba", 0.402, 0.5373, 0.7071], ["Ba", 0.885, 0.7061, 0.5129], ["Ba", 0.0025, 0.4617, 0.3857], ["Ba", 0.5901, 0.2247, 0.1096], ["O", 0.7032, 0.8712, 0.9409], ["O", 0.5998, 0.1013, 0.9773], ["O", 0.6227, 0.3477, 0.4595], ["Ba", 0.2111, 0.3817, 0.8763], ["O", 0.3147, 0.6975, 0.6213], ["O", 0.6533, 0.4983, 0.6742], ["O", 0.0427, 0.5628, 0.5546], ["O", 0.1211, 0.0663, 0.2439], ["Ba", 0.1367, 0.9019, 0.3525], ["O", 0.2318, 0.4646, 0.3237], ["Ba", 0.6484, 0.6747, 0.7269], ["Ba", 0.2908, 0.106, 0.0993], ["Ba", 0.8836, 0.8361, 0.8235], ["Ba", 0.4465, 0.2106, 0.8781], ["O", 0.1006, 0.9446, 0.7652], ["O", 0.6507, 0.7272, 0.5452], ["O", 0.9576, 0.128, 0.9482], ["Ba", 0.6677, 0.7039, 0.0182], ["O", 0.818, 0.8415, 0.215], ["Ba", 0.7698, 0.081, 0.8514], ["O", 0.8683, 0.6778, 0.7259], ["Ba", 0.8882, 0.2986, 0.9111], ["O", 0.955, 0.8637, 0.4557], ["Ba", 0.2835, 0.8698, 0.6737], ["Ba", 0.4341, 0.0302, 0.3528], ["O", 0.4388, 0.3914, 0.8232], ["O", 0.0275, 0.3369, 0.7611], ["Ba", 0.1022, 0.6717, 0.7161], ["Ba", 0.5587, 0.3253, 0.6487], ["O", 0.7123, 0.3526, 0.0413], ["O", 0.0851, 0.7474, 0.8958], ["O", 0.2061, 0.7515, 0.2638], ["O", 0.8551, 0.6138, 0.0911], ["O", 0.2879, 0.9355, 0.4836], ["O", 0.1119, 0.1428, 0.6018], ["O", 0.5463, 0.6147, 0.8885], ["Ba", 0.3466, 0.6051, 0.2259], ["Ba", 0.6201, 0.4431, 0.8849], ["O", 0.3527, 0.2701, 0.0618], ["Ba", 0.2545, 0.5799, 0.4755], ["Ba", 0.3218, 0.6548, 0.9393], ["Ba", 0.9026, 0.474, 0.6661], ["Ba", 0.1011, 0.1795, 0.3958], ["O", 0.8845, 0.1127, 0.4657], ["Ba", 0.1887, 0.3884, 0.1471], ["Ba", 0.8096, 0.9761, 0.3468], ["O", 0.9475, 0.348, 0.5187], ["Ba", 0.3571, 0.8436, 0.1448], ["O", 0.6033, 0.9169, 0.4009], ["Ba", 0.6454, 0.5304, 0.4734], ["Ba", 0.7881, 0.2504, 0.3711], ["O", 0.5212, 0.7233, 0.1617], ["Ba", 0.4457, 0.7729, 0.4778], ["O", 0.472, 0.9452, 0.6937], ["Ba", 0.9714, 0.7053, 0.2156], ["O", 0.752, 0.1256, 0.2178], ["O", 0.7157, 0.2472, 0.7705], ["O", 0.8116, 0.9681, 0.7012], ["O", 0.2161, 0.556, 0.0742], ["Ba", 0.9947, 0.9837, 0.5904], ["Ba", 0.6562, 0.9175, 0.5885], ["Ba", 0.8903, 0.2181, 0.6261], ["Ba", 0.1392, 0.91, 0.9428], ["O", 0.3592, 0.4336, 0.5607], ["Ba", 0.4095, 0.3525, 0.3959], ["Ba", 0.4866, 0.9474, 0.885], ["O", 0.9722, 0.3127, 0.2624], ["O", 0.4712, 0.6148, 0.3904], ["Ba", 0.0286, 0.5844, 0.969], ["Ba", 0.181, 0.326, 0.6145], ["O", 0.0161, 0.3984, 0.0198], ["Ba", 0.3369, 0.0971, 0.5928]]}, "run_times": ["r²SCAN and HSE06 on the channel's crystal in our DFT code (4 atoms): 11 s on 16 vCPUs (Intel Xeon).", "melt and quench of the insulator on the channel with PET-MAD, 10 runs (271 atoms): 579 to 2,046 s each on 16 vCPUs (AMD EPYC, Intel Xeon).", "r²SCAN relaxation of the stack in our DFT code, 10 runs (361 atoms): 545 to 1,443 s each on 16 vCPUs (AMD EPYC, Intel Xeon).", "melt, quench and vibrations of the glass with PET-MAD, on its energy's gradient, 6 runs (88 atoms): 2,094 to 2,319 s each on 4 vCPUs (AMD EPYC).", "r²SCAN relaxation of the glass in our DFT code, 6 runs (88 atoms): 248 to 737 s each on 16 vCPUs (AMD EPYC).", "levels of the glass in our DFT code, once with HSE06 and twice with dielectric-dependent PBE0, 6 runs (88 atoms): 301 to 802 s each on 16 vCPUs (AMD EPYC, Intel Xeon)."]}